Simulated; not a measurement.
{"formula": "Hf3InB", "space_group": "Pm-3m", "property": "surface energy and work function", "of": {"face": "(1 1 0)", "terminations": ["HfInB, with 2 Hf at 1.62 Å beneath it as cut", "2 Hf, with HfInB at 1.62 Å beneath it as cut"]}, "method": {"name": "r²SCAN on a slab", "program": "dft", "known_error": "In our r²SCAN tests, work functions were 0.2 eV too low on average and up to 0.7 (37 faces of 16 crystals), and five elements' mean surface energies within 21% of measurement; compounds' are untested."}, "notes": ["The surface stress is rough: in our test on one face of a metal, it went from 0.8 to 1.9 N/m with the mesh and the thickness.", "The cut breaks 20.2 Hf–Hf (3.24 Å), 20.2 Hf–In (3.24 Å) and 6.7 Hf–B (2.29 Å) bonds per nm², for the two new faces together.", "The slab's two sides differ, so its energy and stress are their means, and any pair of numbers is in the order of the terminations.", "The slab is bare and stoichiometric. A learned potential (PET-OMat) chose its cut and starting positions, from which r²SCAN relaxed it, with its middle held. A reconstruction may have been missed, and no other thickness was tried.", "The values leave out spin–orbit coupling."], "structure": {"cell": {"a": 4.585}, "sites": [["Hf", "3c", 0, 0.5, 0.5], ["In", "1a", 0, 0, 0], ["B", "1b", 0.5, 0.5, 0.5]], "relaxed_in": "r²SCAN", "starting_structure": "a calculated one from the Alexandria database", "slab": {"atoms": 25, "thickness_A": 16.2, "surface_cell": {"a": 4.58, "b": 6.48, "gamma": 90.0}}}, "values": {"mean_surface_energy_J_per_m2": 2.44, "work_function_eV": [4.33, 3.36], "mean_tensile_surface_stress_averaged_over_directions_N_per_m": 1.4, "outer_atoms_move_out_from_slab_middle_A": [{"In": -0.21, "Hf": -0.12, "B": 0.05}, {"Hf": -0.11}]}, "ground_state": {"method": "r²SCAN", "program": "dft", "energy_above_hull_meV_per_atom": 18, "magnetic_order": "none"}, "notes_on_the_results": {"notes": ["Another cut of this face gives 2.34 J/m²."]}, "run_times": {"this_property": ["The learned potential PET-OMat, first guess at the structure, which DFT may not use (5 atoms): 8 s on 4 vCPUs (Intel Xeon).", "The learned potential PET-OMat, screening and relaxations of candidate slabs, 3 runs (at most 112 atoms): from 25 s (1 face) to 1.9 min (7 faces) on 16 vCPUs (AMD EPYC), summing to 3.2 min.", "r²SCAN relaxation in a fixed cell, 5 runs (cell with vacuum): from 17 s (15 atoms, 64 k-points, 5 steps) to 3.6 min (60 atoms, 24 k-points, 9 steps) on 16 vCPUs, summing to 6.8 min.", "r²SCAN single point, 4 runs: from 19 s (5 atoms, 2,160 k-points) to 1.8 min (15 atoms, 144 k-points, cell with vacuum) on 4 vCPUs (Intel Xeon), summing to 4.5 min.", "r²SCAN single point, 5 runs: from 34 s (30 atoms, 81 k-points, cell with vacuum) to 2.0 min (60 atoms, 45 k-points, cell with vacuum) on 16 vCPUs, summing to 5.2 min.", "Together these used 4.4 vCPU-hours.", "These runs were for 5 cuts of its faces together."]}}